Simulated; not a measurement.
{"formula": "MgZnS2", "space_group": "P3m1", "property": "lattice thermal conductivity", "of": {"temperature_K": 300}, "method": {"name": "the phonons' Boltzmann equation with three-phonon, four-phonon and isotope scattering, and wave-like tunnelling between branches, on forces from r²SCAN", "program": "The DFT code, phono3py 4.13 and FourPhonon 1.3, with our own scripts for the force constants", "known_error": "In our test of r²SCAN near 300 K on 44 crystals that are bonded in three dimensions, it lay typically 13% above single crystals' measured values and 50% above polycrystals', and one in ten was off by a factor of 2."}, "notes": ["Mg and Zn are ordered here on sites with like surroundings, over which a real sample may mix them at random. The conductivity is the ordered model's. Scattering by disorder is left out, so the disordered alloy's may be several times lower, above all where it mixes unlike masses.", "The conductivity is a mean over directions, for the perfect lattice as it is at 0 K, whether or not that survives to this temperature.", "The force constants were fitted to the forces in 150 randomly displaced supercells, with Born charges found by perturbation theory with r²SCAN.", "The strongest bonds set the cubic forces' share, which says little of a loosely held atom.", "The carriers' medians are weighted by the heat that each mode carries, and that of the free path needn't be the product of the other two. These medians follow whichever modes still carry the heat, so more scattering can raise them.", "Branches are counted from the lowest at each wavevector.", "The phonons' mesh has 3,971 wavevectors, and a listed mode's share of the heat is that of all its equivalent wavevectors together. The modes nearest Γ also stand for the longer waves that the mesh misses, so their shares, and those of the lowest frequencies, depend on the mesh.", "The grains' walls are taken to scatter every phonon. The values by axis within one grain include tunnelling.", "An element's sites are numbered in the order in which the structure lists them.", "Wavevectors q are in the reciprocal axes of the conventional cell.", "The remaining notes are on the crystal's structure and ground state.", "The gap in r²SCAN is typically 20 to 30% too narrow, by our tests."], "values": {"conductivity_W_per_m_K": 17, "conductivity_by_axis_W_per_m_K": {"a": 19, "b": 19, "c": 15}, "isotopically_pure_conductivity_W_per_m_K": 18, "conductivity_in_100_nm_grains_W_per_m_K": 8.3, "conductivity_by_axis_within_one_100_nm_grain_W_per_m_K": {"a": 9.3, "b": 9.3, "c": 6.2}, "frequency_below_which_heat_is_carried_in_100_nm_grains_cm-1": {"50%": 87, "90%": 153}, "percent_of_heat_by_the_lowest_three_branches_in_100_nm_grains": 64, "lattice_thermal_diffusivity_mm2_per_s": 10, "isochoric_heat_capacity_MJ_per_m3_K": 1.74, "heat_carriers": {"median_free_path_nm": 130, "median_speed_km_per_s": 2.7, "median_lifetime_ps": 42, "percent_of_heat_capacity_that_carries_half_the_heat": 1.2}, "frequency_below_which_heat_is_carried_cm-1": {"50%": 53, "90%": 133}, "percent_of_heat_by_frequency_cm-1": {"0 to 20": 11, "20 to 40": 27, "40 to 60": 18, "60 to 80": 13, "80 to 100": 9, "100 to 120": 8, "120 to 140": 7, "140 to 160": 4, "over 160": 4}, "percent_of_heat_by_branch": {"1": 29, "2": 29, "3": 22, "4": 9, "5": 8, "6": 1, "7 to 12": 2}, "modes_that_carry_the_most_heat": [{"branch": 3, "at": "q = (1/19, 0, 0)", "equivalent_wavevectors": 6, "frequency_cm-1": 31, "speed_km_per_s": 5.8, "lifetime_ps": 170, "percent_of_heat": 4.6}, {"branch": 2, "at": "q = (1/19, 0, 0)", "equivalent_wavevectors": 6, "frequency_cm-1": 15, "speed_km_per_s": 2.9, "lifetime_ps": 480, "percent_of_heat": 3.1}, {"branch": 1, "at": "q = (1/19, 0, 0)", "equivalent_wavevectors": 6, "frequency_cm-1": 14, "speed_km_per_s": 2.7, "lifetime_ps": 540, "percent_of_heat": 3.0}, {"branch": 3, "at": "q = (0, 1/19, 1/11)", "equivalent_wavevectors": 6, "frequency_cm-1": 39, "speed_km_per_s": 5.5, "lifetime_ps": 92, "percent_of_heat": 1.9}, {"branch": 3, "at": "q = (0, 0, 1/11)", "equivalent_wavevectors": 2, "frequency_cm-1": 30, "speed_km_per_s": 6.3, "lifetime_ps": 170, "percent_of_heat": 1.8}, {"branch": 2, "at": "q = (0, 1/19, 1/11)", "equivalent_wavevectors": 6, "frequency_cm-1": 23, "speed_km_per_s": 3.7, "lifetime_ps": 180, "percent_of_heat": 1.7}, {"branch": 1, "at": "q = (0, 0, 1/11)", "equivalent_wavevectors": 2, "frequency_cm-1": 13, "speed_km_per_s": 2.6, "lifetime_ps": 900, "percent_of_heat": 1.6}, {"branch": 2, "at": "q = (0, 0, 1/11)", "equivalent_wavevectors": 2, "frequency_cm-1": 13, "speed_km_per_s": 2.6, "lifetime_ps": 900, "percent_of_heat": 1.6}], "heat_capacity_weighted_anharmonic_linewidth_percent_of_frequency": 1.1, "cubic_forces_at_classical_thermal_displacements_percent_of_harmonic": 21, "four_phonon_percent_of_heat_carrying_phonons_scattering": 10, "tunnelling_percent_of_conductivity": 0}, "structure": {"cell": {"a": 3.91, "c": 6.384}, "sites": [["Mg", "1a", 0, 0, 0], ["Zn", "1b", "1/3", "2/3", 0.498], ["S", "1a", 0, 0, 0.6145], ["S", "1b", "1/3", "2/3", 0.132]], "relaxed_in": "r²SCAN", "starting_structure": "a calculated one from the Open Quantum Materials Database"}, "ground_state": {"method": "r²SCAN", "program": "dft", "energy_above_hull_meV_per_atom": 32, "magnetic_order": "none"}, "notes_on_the_results": {"notes": ["The conductivity would be 12% higher without four-phonon scattering, and 3% lower in the relaxation-time approximation.", "Our own correction for the longest sound waves, which phono3py's mesh samples poorly, gives 11% of the conductivity.", "By the fitted force constants, the lowest optical mode at Γ is 79 cm⁻¹, moving the atoms mostly perpendicular to c, with 43% of its kinetic energy on S (35% on S2), 29% on Zn and 28% on Mg; and the lowest mode of the waves that double the cell, at A, is 49 cm⁻¹, moving the atoms mostly perpendicular to c, with 66% of its kinetic energy on Zn and 31% on S (26% on S1). A mode can be low because its atoms are heavy, so these shares needn't show which atom is held most loosely.", "A separate calculation of its harmonic spectrum, by frozen waves, found no imaginary mode at its own wavevectors."]}, "run_times": {"this_property": ["Drawing of randomly displaced supercells: 1 s on 4 vCPUs (AMD EPYC).", "r²SCAN single point, 136 runs: from 8 s (16 atoms, 3×3×3 k-mesh) to 24 s (32 atoms, 12 k-points) on 4 vCPUs (AMD EPYC), summing to 34 min.", "r²SCAN single point, 18 runs: from 6 s (28 atoms, 18 k-points) to 16 s (32 atoms, 36 k-points) on 16 vCPUs (AMD EPYC), summing to 3.1 min.", "r²SCAN DFPT permittivity and Born charges with their ground state (4 atoms, 144 k-points, further k-points of its own for the field's response): 17 s on 4 vCPUs (AMD EPYC).", "phono3py and FourPhonon, phonon Boltzmann transport with three-phonon scattering and randomly sampled four-phonon processes, after a fit of force constants to given forces (4 atoms, 3,971 three-phonon q-points): 5.3 min on 16 vCPUs (AMD EPYC).", "Together these used 4.5 vCPU-hours."]}}